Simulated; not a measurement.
{"formula": "CdSnP2", "space_group": "I-42d", "property": "point defect", "of": {"defect": "In on Cd's site"}, "method": {"name": "r²SCAN+rVV10 supercell at one k-point, searched from several starting structures in PBEsol, corrected for its size, and set against HSE06's band edges", "program": "VASP 6.6.1, with our DFT code for the band edges and the permittivity, and pydefect 0.10.1 for the correction", "known_error": "Twenty donors' levels were 0.15 eV from measured ones on average, but the seven deeper than 0.1 eV were 0.4 off and the worst 1.4; formation energies were 0.5 eV off for Schottky and Frenkel pairs, nearly all in halides, and a like calculation of neutral oxygen vacancies was 0.8 eV off."}, "notes": ["Charges from +1 to −1 were calculated, in a supercell of 48 atoms whose images lie 11.0 Å apart. There, at one mean-value k-point, away from Γ, VASP relaxed seven defect structures with PBEsol, and then, with r²SCAN+rVV10, the best at each charge that the defect held. A relaxation stops, often at its first step in the second functional, once it is predicted to gain under 4 meV more in the first or 8 meV in the second, and that gain is counted. One that runs out of steps may have up to 50 meV left. The size correction (after Kumagai and Oba) uses a static permittivity of 13.2 to 13.4 by axis.", "A DX centre isn't ruled out, since the search has missed that deep state of charge −1 in other such donors. Only the nearest neighbours are listed, so longer bonds may be left out."], "caution": "The crystal's structure or ground state is in some doubt; see the notes after the results.", "structure": {"cell": {"a": 5.91, "c": 11.553}, "sites": [["Cd", "4a", 0, 0, 0], ["Sn", "4b", 0, 0, 0.5], ["P", "8d", 0.2571, 0.25, 0.125]], "relaxed_in": "r²SCAN+rVV10", "starting_structure": "a calculated one from the Materials Project"}, "values": {"host_band_gap_eV": 1.2, "stable_charges": [1, 0], "further_charges_may_be_stable": true, "transition_levels": [{"charges": "+1/0", "above_valence_band_eV": 1.19, "below_conduction_band_eV": 0.01, "kind": "shallow donor"}], "formation_energy_with_fermi_level_at_valence_band_top_eV": {"+1": -0.64, "0": 0.56}, "formation_energy_with_fermi_level_in_mid_gap_eV": -0.04, "growth_for_these_energies": {"favours_the_defect": "most", "chemical_potentials_from_elements_at_0_K_eV": {"In": -0.58, "Cd": -0.4}, "in_equilibrium_with": ["solid InP from the Materials Project", "solid SnP from our own calculations"]}}, "ground_state": {"method": "r²SCAN+rVV10", "program": "our DFT code", "energy_above_hull_meV_per_atom": 0, "magnetic_order": "none"}, "notes_on_the_results": {"notes": ["Aligned by the mean electrostatic potential, HSE06's valence-band top lies 0.24 eV below r²SCAN+rVV10's, and its conduction-band bottom 0.15 eV above r²SCAN+rVV10's, whose gap is 0.81 eV with the supercell's settings. These values leave out spin–orbit coupling, which hardly changes the ground state's gap. Unless it is said below, a deep level stays put while those edges move, so its depth changes by that edge's shift.", "The level (+1/0) is shallow: no deeper state of its electron was found by a search that began in PBEsol, and a hydrogen-like model with a calculated band mass of 0.097 free-electron masses binds it by under 0.01 eV.", "At a charge of +1, it has 4 P at 2.56 Å, where Cd had 4 P at 2.56 Å.", "With the Fermi level less than 0.64 eV above the valence-band top its energy is below zero, so it would form until it had pushed the Fermi level back.", "The remaining notes are on the crystal's structure and ground state.", "At its size, the gap in r²SCAN+rVV10 is typically 20 to 40% too narrow, by our tests, and can be under half the real one."]}, "run_times": {"this_property": ["Our DFT code, r²SCAN single point, 2 runs (8 atoms): 8 s (75 k-points) and 13 s (200 k-points) on 4 vCPUs (AMD EPYC).", "Our DFT code, r²SCAN single point with band energies, 3 runs (8 atoms): from 8 s (5×5×5 k-mesh, bands at 4 k-points) to 20 s (147 k-points, bands at 70 k-points) on 4 vCPUs (AMD EPYC), summing to 37 s.", "Our DFT code, HSE06 single point (8 atoms, 75 k-points): 27 s on 16 vCPUs (AMD EPYC).", "Our DFT code, r²SCAN DFPT Γ-point phonons, permittivity and Born charges with their ground state (8 atoms, 147 k-points, 147-point k-mesh for the density and further k-points of its own for the field's response): 46 s on 16 vCPUs (AMD EPYC).", "pydefect, finite-size charge corrections, 7 runs: 2 s each on 4 vCPUs (AMD EPYC), summing to 14 s.", "Its runs, timed or not, include those on the perfect crystal, and any on an element, but not those behind its hull of competing phases."]}}